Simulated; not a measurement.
{"formula": "NiCmO3", "space_group": "Pnma", "property": "electric field gradients and quadrupole couplings", "method": {"name": "r²SCAN+U (U = 2.4 eV on Ni)", "program": "our DFT code", "known_error": "In our tests on 74 crystals, none a known magnet or with a U, 83 quadrupole couplings lay typically 10% from the measured ones, but small ones can be far off, and in four salts with nearly degenerate d orbitals Fe's Mössbauer splittings were mostly 1.6 to 3 times too large."}, "notes": ["The gradients are for atoms at rest. Vzz is the tensor's principal value of largest size. A coupling is the size of eQVzz/h, for the isotope's tabulated quadrupole moment Q (Stone, IAEA, INDC(NDS)-0833, 2021). A site's number counts its element's sites in the structure's order.", "Spin–orbit coupling is left out, which can move the gradients at and beside Cm. In our tests it moved some heavy elements' by next to nothing, and Bi's in Bi₂Se₃ by over half.", "The gradient at Ni is less sure than the known error says. In our repeats of gradients over 0.3 × 10²¹ V/m² that passed our other checks, our DFT code's and VASP's sizes differed by over a quarter at 17 of 48 sites of Ni and 12 of 44 of Ir, against 4% of all others.", "The gradients are those of the magnetic state, whose order, uneven filling of the orbitals or slight distortion can give a site a gradient or an asymmetry that the structure's symmetry forbids. Where it makes a site's atoms differ, the largest is given. An NQR line leaves out the hyperfine field of that order, which would split it.", "The remaining notes are on the crystal's structure and ground state.", "Nearly all the compounds of Cm from which the hull is built are copies of like elements' compounds, so a missing competing phase is likelier than usual.", "r²SCAN+U can choose the wrong magnetic order, or give one to a crystal that really has none."], "caution": "Some of these results are doubtful; see the notes after them.", "structure": {"cell": {"a": 5.507, "b": 7.599, "c": 5.343}, "sites": [["Ni", "4a", 0, 0, 0], ["Cm", "4c", 0.0574, 0.25, 0.4863], ["O", "4c", 0.4803, 0.25, 0.588], ["O", "8d", 0.2056, 0.5463, 0.7053]], "relaxed_in": "r²SCAN+U (U = 2.4 eV on Ni)", "starting_structure": "a guess, made by putting other elements into another crystal's structure, with its cell estimated from like compounds, by learned potentials and a fit to DFT's volumes"}, "values": {"sites": {"Ni": {"Vzz_1e21_V_per_m2": 0.49, "asymmetry": 0.87, "isotope": "61Ni", "quadrupole_coupling_size_MHz": 1.93, "highest_NQR_line_MHz": 1.08}, "Cm": {"Vzz_1e21_V_per_m2": null}, "O1": {"Vzz_1e21_V_per_m2": 10.9, "asymmetry": 0.13, "Vzz_axis": "along b", "isotope": "17O", "quadrupole_coupling_size_MHz": 6.75, "highest_NQR_line_MHz": 2.02}, "O2": {"Vzz_1e21_V_per_m2": 10.4, "asymmetry": 0.07, "Vzz_axis": "at 14° to its shortest bond (to Ni)", "isotope": "17O", "quadrupole_coupling_size_MHz": 6.46, "highest_NQR_line_MHz": 1.93}}}, "ground_state": {"method": "r²SCAN+U", "program": "our DFT code", "energy_above_hull_meV_per_atom": 15, "magnetic_order": "ferromagnetic"}, "notes_on_the_results": {"notes": ["In 10²¹ V/m², Vzz comes out as −28.5 (asymmetry 0.26) at Cm. That isn't given as a value, since the f shell may be partly filled, and this calculation can't be relied on for which of its orbitals are filled.", "By Löwdin's projections, O1's p orbital along the axis of Vzz holds 1.52 electrons, and the two across it 1.73 each on average; O2's p orbital along the axis of Vzz holds 1.53 electrons, and the two across it 1.73 each on average. These counts move charge from anions to cations, so they compare only between sites with like neighbours, and to about 0.03 electron. In our tests such counts followed large changes of a gradient, but not always those of about 10%.", "At Ni, a coarser mesh of k-points may change the gradient by up to a quarter, or by 0.04 × 10²¹ V/m² where it is small.", "Where the asymmetry is near 1, Vzz's sign and axis say little.", "The remaining notes are on the crystal's structure and ground state.", "The electrons with a U may settle in several states, and this is the lowest that a search found in this cell.", "The crystal comes out as a metal with its U, which suits insulators: a U favours moments, and an order of charges or orbitals that would open a gap can be missed.", "Spin–orbit coupling takes the ground state's density of states at the Fermi level from 0.25 to 0.43 per eV per atom."]}, "run_times": {"this_property": ["Our DFT code, r²SCAN+U single point with electric field gradients, 2 runs (20 atoms, spin-polarised): 2.1 min (840 k-points) and 2.3 min (392 k-points) on 16 vCPUs (Intel Xeon).", "Our DFT code, r²SCAN+U single point (20 atoms, 392 k-points, spin-polarised): 91 s on 16 vCPUs (Intel Xeon).", "Together these used 95 vCPU-minutes."]}}